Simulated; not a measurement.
{"formula": "MoOF", "space_group": "P3m1", "property": "refractive index and optical absorption", "method": {"name": "r²SCAN+U+rVV10 by independent particles, moved to HSE06's gap, without excitons, local fields, phonons or spin–orbit coupling", "program": "our DFT code", "known_error": "We have no test on magnets, and in our tests on 54 other crystals with direct gaps over 1.2 eV, it missed the refractive index measured below the gap by 3% on average."}, "notes": ["In a magnet one shift for all transitions is crude, and those within an ion's own shell, which colour many such crystals, are missing. Local fields would lower the index and the absorption most for light polarised perpendicular to its layers. In our tests on four layered semiconductors, that index less the one within the layers was 0.2 to 0.6 too high, so a large birefringence may be half the real one, and a small one many times too small or of the wrong sign.", "The onsets share the error of HSE06's gap. In our one test on a magnet of a 4d or 5d metal HSE06's gap was about 2 eV wider than the measured one, and in 44 magnetic insulators of 3d metals it missed by 0.7 eV on average.", "The remaining notes are on the crystal's structure and ground state.", "In r²SCAN+U, our DFT code puts Mo₂O₃, of which our lists have no measured sample, 0.2 eV per Mo below a mixture of Mo and MoO₂, with the metal at its fitted energy. VASP, whose U acts on other orbitals, puts it 0.1 eV above. So the energy of a reaction in which trivalent Mo changes its valence is unsure by a few tenths of an eV per Mo, which can bear on the energy above the hull.", "r²SCAN+U+rVV10 can choose the wrong magnetic order, or give one to a crystal that really has none."], "caution": "The crystal's structure or ground state is in some doubt; see the notes after the results.", "structure": {"cell": {"a": 3.326, "c": 3.976}, "sites": [["Mo", "1a", 0, 0, 0], ["O", "1b", "1/3", "2/3", 0.1972], ["F", "1c", "2/3", "1/3", 0.7397]], "relaxed_in": "r²SCAN+U+rVV10 (U = 2.7 eV on Mo)", "starting_structure": "a calculated one from the Alexandria database"}, "values": {"refractive_index_at_long_wavelengths": 2.09, "electronic_permittivity": 4.35, "refractive_index_at_589_nm": 2.17, "refractive_index_at_589_nm_by_polarisation": {"across c": 2.27, "along c": 1.98}, "birefringence_at_long_wavelengths": 0.253, "birefringence_at_589_nm": 0.289, "abbe_number": 13, "onset_of_direct_absorption_at_1_per_μm_eV": 3.06, "onset_above_band_gap_eV": 0.02, "onset_of_direct_absorption_at_10_per_μm_eV": 3.14, "direct_absorption_at_589_nm_per_μm": 0, "efficiency_of_an_ideal_solar_cell_0.5_μm_thick_by_direct_absorption_percent": 3.9}, "ground_state": {"method": "r²SCAN+U+rVV10", "program": "our DFT code", "energy_above_hull_meV_per_atom": 191, "magnetic_order": "antiferromagnetic"}, "notes_on_the_results": {"notes": ["Every transition is moved down by 0.36 eV, which makes the least direct gap 3.06 eV, as in HSE06. That is also its band gap, to within 0.02 eV.", "The transition across r²SCAN+U+rVV10's least direct gap is weak: its Kane energy 2|p|²/m is 0.08 eV, as a mean over polarisations (0.00 across c and 0.25 along c). No transition at that point up to 3.0 eV higher has a mean Kane energy of 1 eV. But absorption is strong just above that gap, so the transition across the least direct gap doesn't describe the edge.", "The polarisations' onsets lie close together: their spread, from where one reaches 1 per μm to where all do, is 0.05 eV.", "Up to 10 eV, the mean ε₂, smoothed by 0.1 eV, has 5 peaks, of which the lowest in energy and the most prominent are 2.2 at 3.2 eV, 2.7 at 4.3 eV, 6.7 at 7.0 eV and 5.7 at 9.6 eV.", "Sunlight (AM1.5G) offers 1.7 mA/cm² above the band gap of 3.04 eV, of which a film 500 nm thick on a mirror, with no reflection at its front, absorbs 1.5. With only the radiative loss of a perfect absorber with that gap, a film's efficiency would be 3.9%.", "The remaining notes are on the crystal's structure and ground state.", "Another structure of this formula, one built by analogy with a form of CrOF, in space group P2_1/c, lies 119 meV per atom below the crystal.", "A U works against bonds between atoms of Mo or W, and favours moments in their place. In this crystal, atoms of Mo or W have moments, and their polyhedra share edges or faces. Not all such neighbours really bond. But if these do, their moments, their couplings and the gap may be false, and a form with shorter bonds may be more stable. An oxide may also seem much more stable than it is: of 36 with such moments, the U lowered the energy above the hull in 28, and by over 100 meV per atom in 11.", "The gap in r²SCAN+U+rVV10 may be too narrow, but a U on Mo or W can also open a gap in a crystal that is really a metal."]}, "run_times": {"this_property": ["Our DFT code, HSE06 single point with band energies (6 atoms, 72 k-points, bands at 3 k-points, spin-polarised): 10 s on 16 vCPUs (AMD EPYC).", "Our DFT code, PBEsol+U single point (6 atoms, 50 k-points, spin-polarised): 6 s on 4 vCPUs (AMD EPYC).", "Our DFT code, HSE06 single point (6 atoms, 72 k-points, spin-polarised): 16 s on 16 vCPUs (AMD EPYC).", "Our DFT code, r²SCAN+U+rVV10 single point with independent-particle optics, 2 runs (6 atoms, 576 k-points, spin-polarised): 29 s (1 k-point for the optics, 20 empty bands) and 8.3 min (28 empty bands, k·p interpolation between the k-points) on 4 vCPUs (AMD EPYC).", "Together these used 42 vCPU-minutes."]}}